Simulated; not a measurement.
{"formula": "K2Os(NO)(NO2)2Cl3", "space_group": "P2_1/m", "property": "orbital make-up of the electronic states", "method": {"name": "r²SCAN, with Löwdin's projections of the states", "program": "our DFT code", "known_error": "In our tests on 61 crystals, our DFT code and VASP agreed within 0.05 eV on a centre and 1 point on a share nine times in ten, but another choice of orbitals often changes a share by 10 to 60% of itself, and typically moves a centre by 0.1 eV, or by 0.3 for an early metal's d and 0.7 for a metal's p."}, "notes": ["Our DFT code projects the states on free atoms' orbitals, made orthogonal by Löwdin's method, and our own script averages over energy, so counts and shares are approximate.", "A shell's centre is the mean energy of the middle 80% of its filled states, over all its element's atoms, and its marks are the means around their 10% and 90% points. Its count includes its share of the bonds, so a formally empty shell has one too.", "What a shell has below the lowest energy that is counted, as in the 2s bands of N, O and F, is left out, so its count can be short.", "Energies are from the valence-band top, and states are counted down to −12 eV, or −17 for K 3p. A shell may have gaps between its marks, so its centre is a mean and needn't be a level. Weight in a distant band can pull a mark far out, and the centre too.", "The shares of the highest filled and the lowest empty state are means over any states that are degenerate with them. Those within 0.3 eV can differ, since a flatter band nearby can outweigh that state.", "The rest of the states lies in shells that aren't named, such as most elements' outer s, or in no orbital, as between the atoms. Most metals' empty p shells aren't projected on, so their neighbours' counts and shares take in part of that weight.", "These states are calculated without spin–orbit coupling, which would split Os 5d.", "The remaining notes are on the crystal's structure and ground state.", "A measured crystal that otherwise matches it is reported with a distortion to a lower symmetry, which the calculated one lacks.", "The gap in r²SCAN is typically 20 to 30% too narrow, by our tests."], "values": {"filled_shells": {"K 3p": {"electrons_per_atom": 6.0, "centre_eV": -11.68, "lower_mark_eV": -11.8, "upper_mark_eV": -11.3}, "Os 5d": {"electrons_per_atom": 6.0, "centre_eV": -2.61, "lower_mark_eV": -7.5, "upper_mark_eV": -0.1}, "N 2p": {"electrons_per_atom": 2.6, "centre_eV": -7.46, "lower_mark_eV": -9.5, "upper_mark_eV": -4.0}, "Cl 3p": {"electrons_per_atom": 5.5, "centre_eV": -1.93, "lower_mark_eV": -3.5, "upper_mark_eV": -0.7}, "O 2p": {"electrons_per_atom": 4.4, "centre_eV": -3.96, "lower_mark_eV": -8.5, "upper_mark_eV": -0.8}}, "shares_within_0.3_eV_of_the_valence_band_top_percent": {"Os 5d": 52, "Cl 3p": 32, "O 2p": 13, "N 2p": 1, "the rest": 2}, "shares_within_0.3_eV_of_the_conduction_band_bottom_percent": {"N 2p": 42, "O 2p": 27, "Os 5d": 24, "Cl 3p": 4, "the rest": 3}, "shares_of_the_highest_filled_state_percent": {"Os 5d": 50, "Cl 3p": 34, "O 2p": 13, "N 2p": 1, "the rest": 1}, "shares_of_the_lowest_empty_state_percent": {"N 2p": 40, "O 2p": 26, "Os 5d": 24, "Cl 3p": 5, "the rest": 5}}, "structure": {"cell": {"a": 6.858, "b": 7.645, "c": 10.362, "beta": 102.24}, "sites": [["K", "2e", 0.1025, 0.25, 0.1274], ["K", "2e", 0.7187, 0.25, 0.466], ["Os", "2e", 0.3866, 0.25, 0.7652], ["N", "2e", 0.4991, 0.25, 0.9321], ["N", "4f", 0.1952, 0.057, 0.8024], ["Cl", "2e", 0.211, 0.25, 0.545], ["Cl", "4f", 0.3981, 0.5283, 0.2955], ["O", "2e", 0.5568, 0.25, 0.0451], ["O", "4f", 0.128, 0.5542, 0.719], ["O", "4f", 0.1521, 0.0511, 0.913]], "relaxed_in": "r²SCAN", "starting_structure": "a measured one from the Crystallography Open Database"}, "ground_state": {"method": "r²SCAN", "program": "our DFT code", "energy_above_hull_meV_per_atom": 87, "magnetic_order": "none"}, "notes_on_the_results": {"notes": ["The highest energy at which K 3p holds most of the states is −11.55 eV, and the next band begins 0.45 eV above that.", "The remaining notes are on the crystal's structure and ground state.", "The crystal's relaxation began in space group P-1 with 28 atoms in the primitive cell, and ended within 0.03 Å of the higher symmetry of space group P2_1/m."]}, "run_times": {"this_property": ["Our DFT code, r²SCAN single point with density of states (28 atoms, 48 k-points, 432-point k-mesh for the density of states): 98 s on 16 vCPUs (AMD EPYC)."]}}